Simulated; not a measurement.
{"formula": "Ac2ScCrO6", "space_group": "P2_1/c", "property": "band gap", "method": {"name": "HSE06, without phonons or spin–orbit coupling, but for the values that name the coupling", "program": "dft", "known_error": "In our tests on 44 magnetic insulators of 3d metals, HSE06 missed the measured gap, mostly an edge of absorption, by 0.7 eV on average, and was usually too wide."}, "notes": ["Whether the gap is direct is judged in the zone of the magnetic cell, which is twice as large as the crystal's primitive cell and folds its bands.", "Excitations within a partly filled d shell can absorb light far below this gap.", "That is with the moments along c, and is only an estimate, since a magnet's band edges may be other states in the two methods.", "The remaining notes are on the crystal's structure and ground state.", "r²SCAN+U can choose the wrong magnetic order, or give one to a crystal that really has none."], "structure": {"cell": {"a": 5.724, "b": 5.676, "c": 9.85, "beta": 125.38}, "sites": [["Sc", "2a", 0, 0, 0], ["Cr", "2d", 0.5, 0, 0.5], ["Ac", "4e", 0.2546, 0.0102, 0.7507], ["O", "4e", 0.194, 0.0048, 0.2555], ["O", "4e", 0.2758, 0.7319, 0.033], ["O", "4e", 0.3017, 0.2415, 0.0328]], "relaxed_in": "r²SCAN+U (U = 1 eV on Cr)", "starting_structure": "a calculated one from the Alexandria database"}, "values": {"band_gap_eV": 4.8, "gap_type": "direct", "least_direct_gap_eV": 4.8, "band_gap_with_spin_orbit_eV": 4.79, "sizes_of_the_largest_moments_within_atomic_spheres_μB": {"Cr": 2.43}}, "ground_state": {"method": "r²SCAN+U", "program": "dft", "energy_above_hull_meV_per_atom": 0, "band_gap_eV": 3.41, "band_gap_with_spin_orbit_eV": 3.4, "magnetic_order": "antiferromagnetic"}, "notes_on_the_results": {"notes": ["The gap with spin–orbit coupling is HSE06's, less the 0.01 eV that the coupling takes from the gap in r²SCAN+U on this structure."]}, "run_times": {"this_property": ["HSE06 single point with band energies (40 atoms, 8 k-points, bands at 1 k-point, spin-polarised): 85 s on 32 vCPUs (Intel Xeon)."]}}